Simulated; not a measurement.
{"formula": "Mn5Ru6Si", "space_group": "Immm", "property": "altermagnetism and spin splitting", "method": {"name": "r²SCAN", "program": "dft", "known_error": "Its classing of a given order agreed with a second analysis for all 137 antiferromagnets in our tests, so it is as sure as the calculated order and structure."}, "notes": ["These values belong to the calculated collinear order, which may well not be the real one, and another order would have others.", "The remaining notes are on the crystal's structure and ground state.", "r²SCAN can give a metal moments that are too large, or that the real one lacks, and can choose the wrong order.", "r²SCAN's large moments on Mn made several metals' volumes over 5% too large in our tests."], "caution": "The crystal's structure or ground state is in some doubt; see the notes after the results.", "structure": {"cell": {"a": 4.159, "b": 6.112, "c": 12.45}, "sites": [["Mn", "2a", 0, 0, 0], ["Mn", "4i", 0, 0, 0.3246], ["Mn", "4j", 0.5, 0, 0.1615], ["Ru", "4h", 0, 0.229, 0.5], ["Ru", "8l", 0, 0.2617, 0.1633], ["Si", "2d", 0.5, 0, 0.5]], "relaxed_in": "r²SCAN", "starting_structure": "a calculated one from the Alexandria database"}, "values": {"is_altermagnet": false, "largest_spin_moment_within_a_sphere_μB": 3.55}, "ground_state": {"method": "r²SCAN", "program": "dft", "energy_above_hull_meV_per_atom": 4, "magnetic_order": "antiferromagnetic", "kind_of_order_is_decided_in_this_method": false}, "notes_on_the_results": {"notes": ["In the calculated order, spins are opposed in all of the Mn1–Mn3 pairs at 2.89 Å and in all of the Mn2–Mn3 pairs at 2.91 Å. An element's sites are numbered as they come in the structure. The real crystal's pattern can be another.", "It isn't an altermagnet, since a translation takes one spin's atoms to the other's, which makes the two spins' bands the same at every k-point. None of the orders that were searched is one.", "The remaining notes are on the crystal's structure and ground state.", "The magnetic order is undecided, since the lowest states are too close to rank with confidence.", "Against the structure on which the magnetic orders were first compared, the lowest one's relaxation strains the crystal by up to 2.6% and shifts atoms by up to 0.07 Å."]}}